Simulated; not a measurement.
{"formula": "Mg2FeIrO6", "space_group": "R3", "property": "phonon spectrum", "method": {"name": "harmonic phonons by finite displacements in r²SCAN+U", "program": "The DFT code for the forces and phonopy 4.13 for the dynamical matrices, with our own scripts for the force constants, their interpolation and the sums", "known_error": "In our tests on crystals that r²SCAN makes magnetic metals, the highest optical frequency at Γ, without any longitudinal shift, was typically 4% from the measured one and at worst 19% (12 crystals), but it gave a stable ferromagnet (hcp Co) a large imaginary mode in two programs. Those tests had phonopy's usual interpolation, and not this one, which hasn't been tested against measurement. It's least sure for the softest sound waves, which it can make too stiff or too soft, and so for the displacements, above all in layers, chains or molecules."}, "notes": ["The force constants are from frozen waves at 8 distinct wavevectors, on a superlattice that is at least 10 Å across.", "Its magnetic state has less symmetry than its space group, as has any distortion that comes with it, which can split modes, and where it makes two kinds of one named point, the softer is listed.", "The electrons are smeared by 0.15 eV, which weakens any anomaly that comes from the Fermi surface.", "The sums over the modes are given whether or not the crystal survives to each temperature, and leave out anharmonicity, thermal expansion, the electrons' part and the spins' part.", "The forces are those of its calculated ferrimagnetic order at 0 K.", "The k-points can move a metal's low modes far: in our tests a denser mesh raised one by half in one metal, and made a large imaginary one real in another.", "An instability that the Fermi surface causes between the calculated wavevectors could be missed, as could a weak one to a uniform strain.", "The Debye temperature is that of a Debye spectrum with the same mean frequency, and can lie far from the usual one, which rests on the sound waves.", "Wavevectors q are in the reciprocal axes of the conventional cell.", "The values leave out spin–orbit coupling.", "The remaining notes are on the crystal's structure and ground state.", "The magnetic orders were compared without spin–orbit coupling, which is strong on Ir, and can change which is lowest.", "r²SCAN+U can choose the wrong magnetic order, or give one to a crystal that really has none."], "caution": "Some of these results are doubtful; see the notes after them.", "values": {"has_imaginary_modes": false, "highest_frequency_cm-1": 708, "optical_frequencies_at_gamma_cm-1": [199, 214, 231, 257, 270, 273, 284, 292, 302, 315, 330, 357, 367, 374, 418, 425, 440, 473, 488, 495, 510, 533, 572, 590, 610, 625, 707], "frequencies_at_zone_boundary_cm-1": {"q = (0, 0, 3/2)": [105, 112, 153, 171, 175, 202, 263, 272, 277, 290, 299, 310, 335, 339, 361, 369, 382, 398, 418, 436, 474, 485, 503, 525, 555, 573, 576, 619, 630, 708], "q = (1/2, 0, 1/2)": [111, 123, 145, 160, 172, 194, 264, 273, 280, 289, 299, 311, 320, 327, 347, 354, 396, 398, 416, 441, 476, 491, 505, 525, 562, 581, 588, 606, 641, 694], "q = (0, 1/2, 1)": [112, 126, 148, 173, 175, 219, 246, 248, 259, 280, 298, 312, 324, 342, 354, 366, 395, 397, 413, 435, 487, 506, 517, 524, 559, 568, 588, 606, 621, 692]}, "dispersion_cm-1": {"(ζ, 0, 0)": {"ζ = 0": [0, 0, 0, 199, 214, 231, 257, 270, 273, 284, 292, 302, 315, 330, 357, 367, 374, 418, 425, 440, 473, 488, 495, 510, 533, 572, 590, 610, 625, 707], "ζ = 3/4*": [102, 106, 141, 178, 192, 198, 253, 269, 276, 285, 298, 317, 324, 345, 353, 355, 385, 403, 425, 438, 477, 487, 508, 525, 563, 570, 586, 608, 627, 699], "ζ = 3/2": [116, 122, 151, 177, 186, 215, 240, 247, 257, 277, 287, 300, 334, 346, 360, 366, 383, 405, 419, 435, 473, 500, 505, 537, 549, 563, 592, 601, 640, 688]}, "(ζ, ζ, 0)": {"ζ = 0": [0, 0, 0, 199, 214, 231, 257, 270, 273, 284, 292, 302, 315, 330, 357, 367, 374, 418, 425, 440, 473, 488, 495, 510, 533, 572, 590, 610, 625, 707], "ζ = 1/3*": [116, 130, 136, 166, 183, 195, 248, 259, 277, 284, 297, 319, 333, 346, 349, 363, 384, 394, 420, 432, 479, 498, 510, 528, 560, 571, 583, 605, 639, 693], "ζ = 1/2": [112, 126, 148, 173, 175, 219, 246, 248, 259, 280, 298, 312, 324, 342, 354, 366, 395, 397, 413, 435, 487, 506, 517, 524, 559, 568, 588, 606, 621, 692]}, "(0, 0, ζ)": {"ζ = 0": [0, 0, 0, 199, 214, 231, 257, 270, 273, 284, 292, 302, 315, 330, 357, 367, 374, 418, 425, 440, 473, 488, 495, 510, 533, 572, 590, 610, 625, 707], "ζ = 3/4*": [63, 69, 109, 193, 198, 212, 254, 266, 275, 293, 303, 318, 324, 335, 355, 369, 371, 408, 423, 439, 476, 486, 498, 517, 539, 579, 588, 608, 626, 707], "ζ = 3/2": [105, 112, 153, 171, 175, 202, 263, 272, 277, 290, 299, 310, 335, 339, 361, 369, 382, 398, 418, 436, 474, 485, 503, 525, 555, 573, 576, 619, 630, 708]}}, "density_of_states": {"bin_width_cm-1": 40, "percent_of_modes": [0, 1, 5, 4, 8, 2, 10, 9, 10, 9, 7, 4, 8, 6, 7, 6, 0, 3]}, "mean_frequency_cm-1": 376, "mean_frequency_by_element_cm-1": {"Mg": 324, "Fe": 235, "Ir": 195, "O": 447}, "debye_temperature_of_the_mean_frequency_K": 721, "widest_gap_cm-1": 37, "branch_groups": [{"branches": 3, "range_cm-1": [0, 153], "kinetic_energy_percent": {"Ir": 65, "O": 17, "Fe": 10}}, {"branches": 3, "range_cm-1": [160, 231], "kinetic_energy_percent": {"Fe": 53, "Mg": 19, "O": 17, "Ir": 11}}, {"branches": 14, "range_cm-1": [239, 449], "kinetic_energy_percent": {"O": 57, "Mg": 32}}, {"branches": 9, "range_cm-1": [463, 643], "kinetic_energy_percent": {"O": 90}}, {"branches": 1, "range_cm-1": [680, 708], "kinetic_energy_percent": {"O": 95}}], "zero_point_energy_meV_per_atom": 69.9, "vibrational_free_energy_meV_per_atom": {"50 K": 70, "100 K": 69, "200 K": 62, "298 K": 49, "600 K": -28, "1000 K": -185}, "vibrational_entropy_J_per_K_mol_atoms": {"50 K": 0.6, "100 K": 3.0, "200 K": 9.9, "298 K": 16.5, "600 K": 31.4, "1000 K": 43.5}, "isochoric_heat_capacity_J_per_K_mol_atoms": {"50 K": 1.6, "100 K": 6.0, "200 K": 14.3, "298 K": 18.8, "600 K": 23.1, "1000 K": 24.2}, "isochoric_specific_heat_at_298_K_J_per_g_K": 0.478, "mean_on_site_force_constant_N_per_m": {"Mg": 165, "Fe": 211, "Ir": 646, "O": 208}, "rms_displacement_along_one_axis_at_298_K_Å": {"Mg": 0.072, "Fe": 0.065, "Ir": 0.051, "O": 0.072}, "rms_displacement_along_one_axis_at_0_K_Å": {"Mg": 0.049, "Fe": 0.039, "Ir": 0.025, "O": 0.053}, "rms_displacement_by_axis_at_298_K_Å": {"Mg": {"c": 0.075, "perpendicular to c": 0.07}, "Fe": {"c": 0.066, "perpendicular to c": 0.064}, "Ir": {"c": 0.052, "perpendicular to c": 0.05}, "O": {"c": 0.075, "perpendicular to c": 0.07}}}, "structure": {"cell": {"a": 5.106, "c": 13.697}, "sites": [["Mg", "3a", 0, 0, 0], ["Mg", "3a", 0, 0, 0.4951], ["Fe", "3a", 0, 0, 0.2091], ["Ir", "3a", 0, 0, 0.6997], ["O", "9b", 0.0382, 0.3471, 0.7714], ["O", "9b", 0.0396, 0.6816, 0.2732]], "relaxed_in": "r²SCAN+U (U = 2.5 eV on Fe)", "starting_structure": "a calculated one from the Alexandria database"}, "ground_state": {"method": "r²SCAN+U", "program": "dft", "energy_above_hull_meV_per_atom": 64, "magnetic_order": "ferrimagnetic", "kind_of_order_is_decided_in_this_method": false}, "notes_on_the_results": {"notes": ["For the interpolation, each force constant is shared among its pair's periodic images, with weights that fall as the seventh power of their distance, and the shares are then adjusted to meet Born and Huang's conditions of rotational invariance and zero stress. That leaves the modes at the superlattice's own wavevectors as they were calculated.", "The zone's boundary is listed only where a wave doubles the cell. The softest mode there has 65% of its kinetic energy on Ir and 20% on O, and moves the atoms mostly perpendicular to c.", "It's calculated as a metal, without LO–TO splitting, so if the real crystal has a gap, the top of each band of modes may be too low.", "The dispersion's lines are in the reciprocal axes of the conventional cell, and run from Γ up to the wave that doubles the primitive cell. A point with * is interpolated, which is least sure for the lowest branches, and can make a real mode imaginary, or an imaginary one real. The moments make some equivalent directions unlike. Each line is only one of those, and its indices don't say which.", "The remaining notes are on the crystal's structure and ground state.", "The magnetic order is undecided, since the states that were compared may fill their orbitals differently.", "A distortion to a lower symmetry strains the crystal by up to 0.6% and shifts atoms by up to 0.04 Å, which is averaged out in the structure that is given.", "The crystal comes out as a metal with its U, which suits insulators: a U favours moments, and an order of charges or orbitals that would open a gap can be missed."]}, "run_times": {"this_property": ["r²SCAN+U single point, 280 runs (spin-polarised): from 21 s (10 atoms, 768 k-points) to 2.0 min (20 atoms, 384 k-points) on 16 vCPUs (AMD EPYC), summing to 5.7 h.", "phonopy, phonon spectrum and thermal properties from given force constants (10 atoms): 2 s on 4 vCPUs (AMD EPYC).", "phonopy, phonon spectrum and thermal properties from given force constants (10 atoms): 5 s on 1 vCPU (Intel Xeon).", "phonopy, phonon density of states from given force constants (10 atoms): 2 s on 1 vCPU (Intel Xeon).", "phonopy, phonon dispersion from given force constants (10 atoms): 1 s on 1 vCPU (Intel Xeon).", "Together these used 91 vCPU-hours."]}}